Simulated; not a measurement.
{"formula": "Tl3SBr", "space_group": "C2/m", "property": "relaxed structure and formation energy", "method": {"name": "r²SCAN+rVV10", "program": "our DFT code"}, "notes": ["A learned potential took the relaxation's first steps, and DFT finished it. No distortion of lower symmetry was looked for, except any that an order of spins or orbitals brings, so the crystal may be unstable against one.", "The values with spin–orbit coupling rest on a further run, with no atom moved. All the others leave it out. In our tests on six compounds, our DFT code and VASP differed by 0.01 eV per atom on average in the coupling's effect on the formation energy.", "The hull is built from a list of measured and predicted phases of these elements, in the same method. Most of those were relaxed by a learned potential and then loosely by DFT, which in a few left the potential's cell as it was.", "Without spin–orbit coupling, which lowers free atoms of Tl, Pb, Bi and Po, the cohesive energy is too high.", "A label such as Tl1 counts that element's sites, in the structure's order.", "Our list of phases has no other structure of this formula, so none was compared.", "Without spin–orbit coupling, a narrow gap in r²SCAN+rVV10 of a compound of Sb, Te, Hg or Tl can be too wide as well as too narrow.", "With spin–orbit coupling a gap in r²SCAN+rVV10 is usually too narrow, so it needn't be nearer the real one than the gap without."], "structure": {"cell": {"a": 12.4, "b": 4.191, "c": 12.447, "beta": 104.17}, "sites": [["Tl", "4i", 0.1065, 0, 0.176], ["Tl", "4i", 0.1277, 0, 0.6075], ["Tl", "4i", 0.3868, 0, 0.0745], ["S", "4i", 0.2277, 0, 0.8452], ["Br", "4i", 0.4291, 0, 0.631]], "relaxed_in": "r²SCAN+rVV10", "before_relaxation": {"source": "a calculated one from the Alexandria database", "space_group": "C2/m", "cell": {"a": 12.962, "b": 4.261, "c": 12.731, "beta": 103.88}, "sites": [["Tl", "4i", 0.1096, 0, 0.1751], ["Tl", "4i", 0.1203, 0, 0.6132], ["Tl", "4i", 0.3824, 0, 0.0768], ["S", "4i", 0.2305, 0, 0.845], ["Br", "4i", 0.4367, 0, 0.6363]]}}, "values": {"formation_energy_eV_per_atom": -0.581, "energy_above_hull_meV_per_atom": 59, "cohesive_energy_eV_per_atom": 2.9, "band_gap_eV": 0.74, "gap_is_direct": false, "least_direct_gap_eV": 1.25, "density_g_per_cm3": 7.68, "volume_Å3_per_atom": 31.36, "magnetic_order": "none", "formation_energy_with_spin_orbit_eV_per_atom": -0.505, "band_gap_with_spin_orbit_eV": 0.64, "least_direct_gap_with_spin_orbit_eV": 1.13, "dimensions_of_bonding": 3, "is_polar": false, "nearest_neighbours_Å": {"Tl–S": 2.85, "Tl–Br": 3.3}, "neighbours": {"Tl1": "2 S at 2.99 Å (89° apart), 2 Br at 3.30 Å and 4 Tl (2 at 3.42 and 2 at 3.77 Å)", "Tl2": "1 S at 2.91 Å, 5 Br (2 at 3.30, 2 at 3.56 and 1 at 3.68 Å) and 1 Tl at 3.61 Å [distorted TlSBr₅ trigonal prism]", "Tl3": "3 S (2 at 2.85 and 1 at 3.05 Å), 5 Tl (2 at 3.42, 1 at 3.72 and 2 at 3.77 Å) and 1 Br at 3.81 Å", "S": "6 Tl at 2.85 to 3.05 Å", "Br": "8 Tl at 3.30 to 3.81 Å"}, "lowest_mixture_of_other_formulas": [{"formula": "Tl6SBr4", "space_group": "P4/mnc", "share_of_atoms": 0.55, "formation_energy_eV_per_atom": -0.821, "structure_is_from": "the Materials Project"}, {"formula": "Tl2S", "space_group": "P3", "share_of_atoms": 0.45, "formation_energy_eV_per_atom": -0.418, "structure_is_from": "the Materials Project"}], "energy_above_that_mixture_meV_per_atom": 59}, "notes_on_the_results": {"notes": ["Through its 2 S and 2 Br, Tl1 shares edges with 7 Tl, and corners with 10 Tl (Tl–Br/S–Tl 57 to 164°). Through its 1 S and 5 Br, Tl2 shares a face with 1 Tl, edges with 12 Tl, and corners with 12 Tl (Tl–S/Br–Tl 116 to 165°). Through its 3 S and 1 Br, Tl3 shares edges with 5 Tl, and corners with 12 Tl (Tl–Br/S–Tl 57 to 165°).", "The formation energy is relative to hcp Tl, orthorhombic S₈ and solid Br₂.", "No moments survive from a start with parallel spins.", "The band gap is indirect, from a point near k = (0.2, 0, 0.43) to the zone-boundary point k = (0.5, 0.5, −0.5). The least direct gap lies at a point near k = (1, 0.37, −0.5). Here k is in the reciprocal axes of the conventional cell."], "on_the_method": {"known_error": "On compounds with a large volume per atom in our tests, it missed measured formation enthalpies by 0.06 eV per atom and volumes by 1.7% on average. Its competing phases and elements may have used any of our builds. Put on one zero, their energies agreed within 0.13 meV per atom in nine of ten, but about one magnetic run in fifty ended in another state."}}, "run_times": {"relaxation_and_ground_state": ["The learned potential PET-MAD, first guess at the structure, which DFT may not use (10 atoms): 9 s on 4 vCPUs (AMD EPYC).", "Our DFT code, r²SCAN+rVV10 single point, 2 runs (10 atoms): 17 s (40 k-points) and 25 s (36 k-points, spin-polarised) on 4 vCPUs (Intel Xeon).", "Our DFT code, r²SCAN+rVV10 relaxation, 3 runs (10 atoms): from 8 s (120 k-points, 2 steps) to 18 s (36 k-points, 14 steps) on 16 vCPUs (Intel Xeon), summing to 43 s.", "Our DFT code, r²SCAN+rVV10 single point with band energies, 3 runs (10 atoms, 80 k-points): from 7 s (bands at 47 k-points) to 13 s (bands at 141 k-points) on 16 vCPUs (Intel Xeon), summing to 29 s.", "Our DFT code, r²SCAN+rVV10+SOC single point with band energies, 2 runs (10 atoms, 40 k-points): 13 s (bands at 12 k-points) and 18 s (with a search for the band edges over many further k-points) on 16 vCPUs (Intel Xeon).", "Together these used 31 vCPU-minutes."]}}